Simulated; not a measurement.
{"formula": "CoPO4", "space_group": "P2_1/c", "property": "Bader charges", "method": {"name": "r²SCAN+U (U = 2.3 eV on Co), with Bader's analysis of the density", "program": "our DFT code", "known_error": "In our tests on over 100 crystals, our DFT code's and VASP's mean charges of an element differed by 0.01 e in the median, and by about 0.3 e at most, in perchlorates, where our DFT code's match a calculation with all the electrons."}, "notes": ["A Bader charge is not an oxidation state: in a salt it's usually smaller, and in an alloy it also counts how the atoms share the space.", "Our own script averages the atoms' charges, and gives any maximum of the density on a bond between two like atoms of a non-metal or metalloid to those atoms.", "The remaining notes are on the crystal's structure and ground state.", "In our tests on oxides, the gap in r²SCAN with a U missed measured ones by 0.5 eV on average, and was about as often too wide as too narrow.", "r²SCAN+U can choose the wrong magnetic order, or give one to a crystal that really has none."], "caution": "The crystal's structure or ground state is in some doubt; see the notes after the results.", "values": {"mean_charges_e": {"Co": 1.8, "P": 3.89, "O": -1.42}, "mean_basin_volumes_Å3": {"Co": 9.6, "P": 2.8, "O": 16.5}}, "structure": {"cell": {"a": 5.179, "b": 8.903, "c": 8.058, "beta": 116.86}, "sites": [["Co", "4e", 0.2178, 0.2047, 0.5179], ["P", "4e", 0.1519, 0.579, 0.7899], ["O", "4e", 0.0949, 0.6386, 0.9486], ["O", "4e", 0.2042, 0.0916, 0.3133], ["O", "4e", 0.1008, 0.1103, 0.9019], ["O", "4e", 0.425, 0.6581, 0.8002]], "relaxed_in": "r²SCAN+U (U = 2.3 eV on Co)", "starting_structure": "a calculated one from the Materials Project"}, "ground_state": {"method": "r²SCAN+U", "program": "our DFT code", "energy_above_hull_meV_per_atom": 72, "magnetic_order": "antiferromagnetic"}, "notes_on_the_results": {"notes": ["The basins leave out 6% of the cell, where the density is under 0.001 electrons per bohr³.", "The remaining notes are on the crystal's structure and ground state.", "The crystal's relaxation moved far from the starting structure.", "Started from a learned potential's guess instead, DFT relaxes the crystal into another form, with space group P2_1/c and 16.09 Å³ per atom, which is 4 meV per atom lower.", "Another structure of this formula, one from the Materials Project in space group Cmcm, lies 57 meV per atom below the crystal.", "Another structure of this formula, one from the Materials Project in space group Pnma, lies 50 meV per atom below the crystal."]}, "run_times": {"this_property": ["Our DFT code, r²SCAN+U single point with Bader charges (48 atoms, 60 k-points, spin-polarised): 73 s on 16 vCPUs (AMD EPYC)."]}}